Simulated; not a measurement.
{"material": "amorphous Ge₇Se₉₃", "family": "infrared chalcogenide glasses", "design": {"base": "Se", "second": "Ge", "second_percent": 7, "third": null, "third_percent": 0, "fourth": null, "fourth_percent": 0}, "nominal_atomic_percent": {"Ge": 7.0, "Se": 93.0}, "method": "One cell of this glass, which learned potentials quenched from the melt and DFT then relaxed. One cell's values scatter about the glass's. The melts were cooled under a load, which was chosen to bring six trial glasses near their measured densities. So fast a quench leaves more disorder than a real glass has, and the composition may really crystallise or unmix. VASP then calculated the cells in r²SCAN+rVV10 at one k-point, without spin. A cell counts as relaxed if no force is over 0.15 eV/Å. A learned potential proposes how the ions follow a strain or a field, and directions in which it slides are pinned. That can leave one cell's modulus a fifth too high. The moduli are Voigt's averages, an upper bound. Neighbours are counted within 0.4 Å of the sum of their covalent radii but not across four-membered rings, and their means are over the atoms. The mean bond length averages each kind of bond's median. The formation energy is from the elements' crystals and molecules, whose runs had their own cutoff and k-meshes, with no correction. The electrons' responses are plain r²SCAN's. The spectrum is of independent electrons on a finer mesh, with the empty bands raised by HSE06's shift. Tauc's line is fitted where α is 100,000 to 400,000 per cm. The index is at 1550 nm, from that spectrum alone. The index leaves out the defects' absorption, below the Tauc gap or under 0.25 eV in r²SCAN. A nearly gapless cell's index can be a fifth from the others'.", "check_against_measurements": {"summary": "Against measurements on chalcogenide films and glasses, this method's mean error, and its root-mean-square error in a change, were: density 3% low and 4% (32 cases, and 1 with no value); Young's modulus 14% low and 20% (32 cases); index 7% high and 11% (18 cases); dielectric constant κ 4% high and 24% (8 cases, and 2 with no value); Tauc gap 22% low and 29% (27 cases). Over amorphous materials of all sorts, they were 1% high and 2% for 50 bond lengths, and 1% high and 13% for 53 coordination numbers. Between like materials the Tauc gap did no better than predicting no change. There were too few cases to judge dielectric constant κ. No formation energy or thermal conductivity was compared.", "properties": {"density": {"bar": "met", "least_change_taken_as_resolved": "10%"}, "Young's modulus": {"bar": "missed, with an error in a change of 20%, against a bar of 13% and 44% for predicting no change", "least_change_taken_as_resolved": "22%"}, "refractive index": {"bar": "missed, with an error in a change of 11%, against a bar of 3.5% and 22% for predicting no change", "least_change_taken_as_resolved": "13%"}, "mean bond length": {"bar": "missed, with an error in a change of 2.7% among films, against a bar of 2% and 22% for predicting no change", "least_change_taken_as_resolved": "4%"}, "mean coordination number": {"bar": "missed, with an error in a change of 13% (15% among films), against a bar of 10% and 69% for predicting no change", "least_change_taken_as_resolved": "17%"}}, "failed": {"Tauc gap, between like materials": "an error in a change of 29%, against a bar of 9% and 24% for predicting no change"}}, "atoms_in_the_cell": {"Ge": 7, "Se": 93}, "density_g_per_cm3": 4.262, "youngs_modulus_gpa": 12.536, "mean_coordination": 2.14, "mean_bond_length_angstrom": 2.364, "formation_energy_ev_per_atom": 0.031, "bulk_modulus_gpa": 10.966, "shear_modulus_gpa": 4.786, "failures": [], "structure_from_the_learned_potential": {"cubic_cell_side_angstrom": 14.546, "positions_angstrom": {"Ge": [[7.734, 9.578, 2.17], [13.136, 3.134, 2.106], [5.192, 0.759, 1.689], [2.019, 6.821, 12.228], [13.062, 8.231, 2.383], [13.813, 4.616, 11.523], [10.814, 6.158, 2.36]], "Se": [[1.249, 3.322, 11.528], [10.737, 11.031, 2.763], [5.035, 7.267, 11.1], [4.907, 3.147, 1.575], [3.043, 4.913, 11.256], [13.644, 14.203, 8.027], [9.265, 11.721, 6.032], [2.812, 6.615, 14.451], [10.66, 10.84, 11.339], [11.346, 0.193, 3.18], [6.908, 11.255, 12.856], [0.593, 4.794, 7.472], [12.447, 3.854, 13.31], [12.009, 11.634, 13.129], [9.323, 6.076, 13.468], [3.099, 14.195, 1.646], [0.816, 9.728, 6.192], [9.124, 5.391, 9.963], [11.8, 11.075, 8.175], [2.248, 10.51, 4.415], [5.224, 6.626, 8.784], [10.479, 13.179, 13.986], [10.863, 2.957, 5.684], [5.158, 14.123, 12.767], [13.92, 1.798, 5.357], [2.075, 3.1, 8.131], [1.798, 8.527, 0.816], [1.557, 11.861, 13.617], [11.151, 0.546, 12.739], [3.257, 2.624, 6.137], [0.764, 7.596, 2.714], [1.954, 1.534, 2.528], [8.704, 0.685, 7.432], [0.562, 14.324, 4.944], [7.806, 1.89, 11.563], [7.26, 12.137, 9.462], [13.199, 9.314, 8.749], [7.134, 5.064, 13.388], [0.645, 10.58, 11.863], [2.433, 13.751, 10.952], [14.23, 6.939, 11.904], [10.082, 5.154, 6.299], [8.354, 4.728, 7.823], [2.641, 3.101, 0.918], [9.123, 13.971, 5.496], [0.983, 13.97, 12.794], [8.378, 8.742, 8.841], [10.844, 14.379, 10.547], [8.655, 8.246, 12.914], [5.574, 5.508, 6.01], [10.854, 3.79, 2.276], [7.72, 2.903, 13.766], [3.097, 8.694, 11.27], [12.995, 0.801, 1.651], [7.105, 10.996, 5.337], [14.248, 4.176, 0.319], [8.029, 1.897, 3.092], [9.384, 0.4, 1.862], [11.969, 7.179, 0.558], [11.791, 7.381, 7.949], [5.289, 10.479, 14.315], [4.31, 1.677, 12.365], [8.094, 8.106, 4.001], [13.107, 13.555, 10.11], [12.985, 10.606, 2.333], [1.118, 6.877, 8.515], [3.554, 5.634, 4.752], [10.579, 8.546, 11.493], [4.02, 12.876, 6.021], [6.167, 8.499, 0.687], [8.422, 6.311, 2.513], [7.045, 11.661, 3.089], [11.944, 7.169, 4.191], [1.939, 13.589, 6.806], [5.669, 13.894, 9.327], [9.949, 8.351, 7.025], [10.801, 1.743, 7.646], [0.007, 3.605, 3.983], [6.196, 10.483, 10.677], [4.244, 9.339, 4.489], [4.217, 7.27, 3.28], [5.829, 2.706, 10.753], [12.552, 4.102, 9.581], [5.457, 3.167, 6.555], [9.646, 10.046, 0.856], [6.647, 14.271, 0.113], [10.489, 3.617, 10.646], [1.437, 11.849, 9.917], [2.426, 8.312, 7.284], [6.29, 0.461, 3.767], [12.785, 12.308, 6.534], [5.575, 14.35, 7.047], [6.278, 8.518, 7.825]]}}, "structure_relaxed_by_dft": {"cubic_cell_side_angstrom": 14.518, "positions_angstrom": {"Ge": [[7.75, 9.571, 2.169], [13.054, 3.125, 2.071], [5.146, 0.721, 1.661], [2.096, 6.779, 12.17], [13.157, 8.105, 2.462], [13.767, 4.666, 11.509], [10.78, 6.159, 2.482]], "Se": [[1.232, 3.354, 11.624], [10.882, 10.885, 2.874], [5.163, 7.243, 10.917], [4.836, 3.079, 1.336], [2.985, 4.863, 11.068], [13.643, 14.227, 8.1], [9.136, 11.733, 5.875], [2.884, 6.533, 14.399], [10.498, 10.872, 11.287], [11.248, 0.239, 3.225], [6.616, 11.255, 12.846], [0.522, 4.924, 7.177], [12.328, 3.937, 13.26], [11.916, 11.607, 13.073], [9.261, 6.152, 13.576], [3.108, 14.034, 1.678], [0.736, 9.734, 6.069], [9.128, 5.447, 9.935], [11.629, 11.185, 8.103], [2.166, 10.378, 4.177], [5.27, 6.631, 8.608], [10.426, 13.13, 13.997], [10.819, 2.865, 5.727], [5.15, 14.231, 12.728], [13.901, 1.697, 5.262], [1.878, 3.161, 7.931], [1.853, 8.381, 0.904], [1.712, 11.947, 13.69], [11.131, 0.562, 12.777], [3.237, 2.62, 6.082], [0.84, 7.288, 2.731], [1.888, 1.422, 2.439], [8.667, 0.645, 7.542], [0.586, 14.198, 4.864], [7.914, 1.814, 11.442], [7.255, 12.278, 9.654], [13.182, 9.548, 8.752], [7.249, 4.809, 13.665], [0.718, 10.587, 12.077], [2.341, 13.69, 10.922], [14.269, 6.98, 11.88], [10.29, 5.097, 6.442], [8.412, 4.735, 7.804], [2.547, 2.91, 0.758], [8.962, 14.021, 5.511], [0.98, 14.003, 12.811], [8.389, 8.764, 8.74], [10.811, 14.375, 10.584], [8.586, 8.278, 12.889], [5.704, 5.364, 5.864], [10.783, 3.782, 2.389], [8.29, 2.809, 13.721], [3.246, 8.618, 11.204], [12.854, 0.8, 1.621], [6.942, 11.073, 5.235], [14.17, 4.168, 0.283], [7.9, 1.996, 3.064], [9.25, 0.407, 1.941], [11.926, 7.157, 0.662], [11.933, 7.514, 8.03], [5.146, 10.273, 14.321], [4.359, 1.818, 12.289], [8.078, 8.183, 4.089], [13.043, 13.434, 10.117], [13.118, 10.494, 2.353], [1.008, 6.897, 8.391], [3.618, 5.528, 4.723], [10.456, 8.583, 11.362], [4.047, 12.841, 5.973], [6.262, 8.378, 0.692], [8.397, 6.295, 2.723], [6.876, 11.651, 2.962], [11.985, 7.127, 4.29], [1.926, 13.512, 6.722], [5.516, 13.864, 9.359], [10.064, 8.296, 6.982], [10.83, 1.599, 7.674], [0.023, 3.552, 3.918], [6.241, 10.41, 10.583], [4.175, 9.293, 4.438], [4.267, 7.196, 3.266], [6.057, 2.904, 10.819], [12.548, 4.139, 9.544], [5.414, 3.109, 6.692], [9.701, 10.084, 0.909], [6.641, 14.218, 0.118], [10.496, 3.674, 10.631], [1.317, 11.773, 10.026], [2.314, 8.463, 7.272], [6.15, 0.606, 3.791], [12.599, 12.477, 6.514], [5.529, 14.324, 7.088], [6.337, 8.552, 7.657]]}}, "run_times": ["melt and quench on a learned NEP in LAMMPS, and an anneal on PET-MAD-S 1.6, 6 runs (100 atoms): 936 to 1,429 s each on 4 vCPUs (AMD EPYC).", "r²SCAN+rVV10 relaxation in VASP, 6 runs (100 atoms): 506 to 984 s each on 16 vCPUs (AMD EPYC, Intel Xeon).", "r²SCAN response to a field in VASP, 4 runs (100 atoms): 1,114 to 1,847 s each on 16 vCPUs (AMD EPYC, Intel Xeon).", "r²SCAN+rVV10 force constants in VASP, 4 runs (100 atoms): 603 to 764 s each on 16 vCPUs (AMD EPYC).", "r²SCAN+rVV10 elastic constants in VASP, 6 runs (100 atoms): 727 to 1,320 s each on 16 vCPUs (AMD EPYC, Intel Xeon).", "HSE06 levels in VASP, 4 runs (100 atoms): 178 to 355 s each on 16 vCPUs (AMD EPYC).", "r²SCAN optical spectrum in VASP, 4 runs (100 atoms): 421 to 808 s each on 16 vCPUs (AMD EPYC)."]}